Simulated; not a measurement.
{"formula": "ZnO", "space_group": "I4cm", "property": "relaxed structure and formation energy", "method": {"name": "r²SCAN", "program": "dft", "known_error": "On oxides and halides in our tests, it missed measured formation enthalpies by 0.07 eV per atom and volumes by 1% on average. Its competing phases and elements may have used any of our builds. Put on one zero, their energies agreed within 0.13 meV per atom in nine of ten, but about one magnetic run in fifty ended in another state."}, "notes": ["A learned potential took the relaxation's first steps, and DFT finished it. No distortion of lower symmetry was looked for, except any that an order of spins or orbitals brings, so the crystal may be unstable against one.", "The hull is built from a list of measured and predicted phases of these elements, in the same method. Most of those were relaxed by a learned potential and then loosely by DFT, which in a few left the potential's cell as it was.", "The formation energy is relative to hcp Zn and O₂ molecules.", "The gap of an oxide of Zn, Cd, In or tetravalent Sn in r²SCAN is often half the real one."], "values": {"formation_energy_eV_per_atom": -1.542, "energy_above_hull_meV_per_atom": 94, "cohesive_energy_eV_per_atom": 3.7, "band_gap_eV": 1.37, "gap_is_direct": true, "least_direct_gap_eV": 1.37, "density_g_per_cm3": 5.11, "volume_Å3_per_atom": 13.24, "magnetic_order": "none", "dimensions_of_bonding": 3, "is_polar": true, "nearest_neighbours_Å": {"Zn–O": 1.9}, "neighbours": {"Zn": "4 O (1 at 1.90, 1 at 1.97 and 2 at 2.02 Å) [ZnO₄, with angles of 84, 108, 109 and 122°]", "O": "4 Zn (1 at 1.90, 1 at 1.97 and 2 at 2.02 Å)"}, "shortest_distances_of_other_pairs_Å": {"Zn–Zn": 2.72}, "lowest_mixture_of_other_formulas": [{"formula": "ZnO2", "space_group": "Pa-3", "share_of_atoms": 0.75, "formation_energy_eV_per_atom": -0.887, "structure_is_from": "the Materials Project"}, {"formula": "Zn", "share_of_atoms": 0.25}], "energy_above_that_mixture_meV_per_atom": -877}, "measured": ["Measured on ZnO (phase not stated): band gap 3.4 eV (Zn-excess phosphor).", "Measured on ZnO (wurtzite, P63mc): band gap 3.37 eV.", "Measured on ZnO (hexagonal, P63mc): band gap 3.3 eV.", "Measured on ZnO (P63mc): band gap 3.2 eV (bulk).", "Measured on ZnO (wurtzite, P63mc): band gap 3.4 eV (300 K).", "Measured on ZnO (P63mc): band gap 3.44 eV (0 K, direct).", "Measured on ZnO (P63mc): cohesive energy 173.8 kcal/mol, or 3.768 eV per atom.", "Measured on ZnO (P63mc): cohesive energy 174 kcal/mol, or 3.77 eV per atom (four-coordinate structure).", "Measured on ZnO (P63mc): cohesive energy 728.18 kJ/mol (atomisation enthalpy at 298 K).", "Measured on ZnO (hexagonal (6mm), P63mc): density 5.68 g/cm³ (single crystal).", "Measured on ZnO (P63mc): density 5.66 g/cm³ (300 K).", "Measured on ZnO (zincite, P63mc): density 5.68 g/cm³ (from specific gravity).", "Measured on ZnO (P63mc): formation enthalpy -348 kJ/mol (298 K).", "Measured on ZnO (zincite, P63mc): formation enthalpy -348.3 kJ/mol, or -1.805 eV/atom (298 K).", "Measured on ZnO (P63mc): formation enthalpy -85 kcal/mol (298 K).", "Measured on ZnO (P63mc): volume 11.90 Å³/atom (293 K, diffraction)."], "structure": {"cell": {"a": 6.388, "c": 5.189}, "sites": [["Zn", "8c", 0.1506, 0.6506, 0], ["O", "8c", 0.1503, 0.6503, 0.3803]], "relaxed_in": "r²SCAN", "before_relaxation": {"source": "a calculated one from the Alexandria database", "space_group": "I4cm", "cell": {"a": 6.482, "c": 5.299}, "sites": [["Zn", "8c", 0.1507, 0.6507, 0], ["O", "8c", 0.1503, 0.6503, 0.378]]}}, "notes_on_the_results": {"notes": ["Through its 4 O, Zn shares an edge with 1 Zn, and corners with 10 Zn (Zn–O–Zn 108 to 122°).", "The crystal lies 94 meV per atom above another structure of this formula, a measured one (COD 2300450) in space group P6_3mc. That structure has a formation energy of −1.636 eV per atom and 11.8 Å³ per atom, and is listed with 4 atoms in its primitive cell. On its own mesh of k-points, that structure's gap is 1.2 eV in r²SCAN.", "No moments survive from a start with parallel spins.", "The band gap is direct, at Γ."]}, "run_times": {"relaxation_and_ground_state": ["The learned potential PET-MAD, first guess at the structure, which DFT may not use (8 atoms): 10 s on 4 vCPUs (AMD EPYC).", "r²SCAN single point, 2 runs (8 atoms): 6 s (7×7×7 k-mesh) and 7 s (96 k-points, spin-polarised) on 4 vCPUs (Intel Xeon).", "r²SCAN relaxation (8 atoms, 96 k-points, 5 steps): 6 s on 4 vCPUs (Intel Xeon).", "r²SCAN single point with band energies, 2 runs (8 atoms, 96 k-points): 4 s (bands at 3 k-points) and 9 s (bands at 59 k-points) on 4 vCPUs (Intel Xeon).", "Together these used 2.8 vCPU-minutes."]}}